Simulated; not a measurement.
{"formula": "Pd4Pt2Sn", "space_group": "C2/m", "property": "optical response and colour of a metal", "method": {"name": "r²SCAN", "program": "dft", "known_error": "In our tests on 21 metals, its reflectance near 633 nm missed the measured one by 4 percentage points in the median, but by 19 to 28 in copper, TiN and AuAl₂, and in an earlier test by 38 in VN."}, "notes": ["The spectrum is that of independent particles, without local fields or spin–orbit coupling. The free electrons' damping isn't calculated, but taken as 0.1 eV. The transitions between bands are smeared by 0.1 eV, and their lifetimes, which would smooth peaks and dips, are left out.", "A reflectance is a flat surface's at normal incidence, and the colour is that of its mirror reflection in daylight. They and ε are means over polarisations. The film is free-standing and has that mean ε, and the sunlight is AM1.5G. The sphere is far smaller than the wavelength, and a value for a range is a mean over photon energy.", "The lowest plasmon is taken as the first energy at which ε₁ rises through zero with an ε₂ under 2, or under 5 if that zero is sharp. The strongest peak of energy loss can lie far higher. Over 8 eV ε₁ often grazes zero, so the plasmon can be many eV wide, and another zero could have counted. Its energy hasn't been tested against measurement."], "structure": {"cell": {"a": 8.695, "b": 4.007, "c": 6.335, "beta": 99.03}, "sites": [["Pd", "4i", 0.2871, 0, 0.8563], ["Pd", "4i", 0.4283, 0, 0.2887], ["Pt", "4i", 0.1429, 0, 0.4299], ["Sn", "2a", 0, 0, 0]], "relaxed_in": "r²SCAN", "starting_structure": "a calculated one from the Alexandria database"}, "values": {"unscreened_plasma_energy_of_free_electrons_eV": 3.95, "least_unscreened_plasma_energy_over_polarisations_eV": 3.64, "polarisation_of_plasmon_and_onset": "in the direction in which the crystal conducts best", "lowest_plasmon_eV": 20.98, "interband_onset_eV": null, "reflectance_percent": {"450 nm": 60, "550 nm": 66, "633 nm": 68, "650 nm": 68}, "permittivity_at_633_nm": {"ε1": -12, "ε2": 21}, "interband_ε2": {"0.5 eV": 110, "0.75 eV": 103, "1 eV": 66, "1.25 eV": 41, "1.5 eV": 29, "2 eV": 20, "3 eV": 11, "5 eV": 5.7}, "plasmonic_quality_−ε1/ε2_at_633_nm": 0.6, "colour_CIELAB": {"L*": 85, "a*": 0, "b*": 5, "C*": 5}, "sunlight_absorbed_by_an_opaque_piece_percent": 30, "daylight_through_a_10_nm_film_percent": 23, "width_of_hyperbolic_range_eV": 0.0, "absorption_of_a_small_sphere_in_water_um2_per_um3": {"400 to 700 nm": 17, "700 to 1350 nm": 3.3}, "mean_interband_ε2_from_800_to_2500_nm": 68}, "ground_state": {"method": "r²SCAN", "program": "dft", "energy_above_hull_meV_per_atom": 0, "magnetic_order": "none"}, "notes_on_the_results": {"notes": ["The free electrons' plasma energy is 3.95 eV (4.2 along a, 4.0 along b and 3.6 perpendicular to the ab plane). The plasmon is given for light polarised in the direction in which the crystal conducts best. That polarisation's ε₁ first rises through zero at 5.65 eV, but with an ε₂ of 5.0 that is too damped to count as a plasmon. The lowest zero that is sharp, or has little loss, is the plasmon at 20.98 eV.", "For light polarised in the direction in which the crystal conducts best, the ε₂ of the transitions between bands is already over 1 at 0.3 eV, the lowest energy that is looked at, so no onset is given. A clear window, in which it stays under 1 just above the plasmon, is looked for only where the plasmon lies under 5 eV.", "At 633 nm, depending on the polarisation, the reflectance runs from 65 to 70%, a contrast of 5 points.", "The absorption of a small sphere of it in water has no strong, clear peak between 0.5 and 5 eV, but rises to 74 μm² per μm³ by 5 eV. The sphere's plasmon needs ε₁ near −3.5 and a small ε₂.", "From 6.98 eV to 8 eV, the highest that is looked at, ε₁ is negative for one polarisation and positive for another, and that is the widest of several such stretches. But to count as hyperbolic it has to be larger in size than ε₂ in both, and no such range is 0.05 eV wide. Within that stretch it comes nearest at 7.60 eV, where ε is −0.43 + 3.9i at 32° from c and 0.28 + 4.1i at 23° from a."]}, "run_times": {"this_property": ["r²SCAN single point with independent-particle optics (7 atoms, 576 k-points, 126 bands, k·p interpolation between the k-points): 3.6 min on 4 vCPUs (AMD EPYC)."]}}